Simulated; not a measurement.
{"formula": "Ga2S3", "space_group": "Cc", "property": "the electronic and static permittivities, Born charges and optical vibrations at Γ", "method": {"name": "the dielectric response, starting from the crystal as relaxed in HSE06+D3", "program": "our DFT code", "run_in": "HSE06+D3", "as_run": ["Our DFT code calculated the response to a field and the vibrations at Γ by perturbation theory in HSE06+D3, for the relaxed crystal. The force constants come from a coarser k-mesh than usual, and are corrected by the change that r²SCAN shows between the two."], "by_quantity": ["birefringence: HSE06+D3, of the electrons alone, at long wavelengths; in size", "refractive index: HSE06+D3, of the electrons alone, at long wavelengths"], "in_general": "Perturbation theory gives the electronic permittivity and, except in most magnets, the Born charges. Where it can't take the ground state's functional, another stands in. Harmonic vibrations give the ions' part. Against measurements, r²SCAN's electronic permittivity was typically 5% off (HSE06's 2%), at worst 31% high or 66% low, and the top frequency 3%. Across 120 crystals, r²SCAN's static permittivity was typically 4% off below 20, and 21% above. Our DFT code gives the electrons' response and force constants. A repeat uses VASP. Our own scripts take slopes where runs give only forces or Berry phases, impose symmetry and sum rules, find the modes, and apply Gonze and Lee's formulas."}, "notes": ["Our DFT code calculated the response to a field and the vibrations at Γ by perturbation theory in HSE06+D3, for the relaxed crystal. The force constants come from a coarser k-mesh than usual, and are corrected by the change that r²SCAN shows between the two."], "structure": {"cell": {"a": 11.003, "b": 6.342, "c": 6.98, "beta": 121.15}, "sites": [["Ga", "4a", 0, 0.069, 0], ["Ga", "4a", 0.1583, 0.4025, 0.4914], ["S", "4a", 0.024, 0.4183, 0.107], ["S", "4a", 0.2075, 0.0832, 0.6322], ["S", "4a", 0.362, 0.4036, 0.114]], "relaxed_in": "HSE06+D3", "starting_structure": "a measured one from the Crystallography Open Database"}, "values": {"electronic_permittivity": 5.44, "static_permittivity": 9.3, "refractive_index": 2.332, "birefringence": 0.043, "lowest_optical_vibration_at_Γ_in_cm⁻¹": 73, "highest_vibration_at_Γ_without_the_longitudinal_shift_in_cm⁻¹": 417, "highest_vibration_at_Γ_with_the_longitudinal_shift_in_cm⁻¹": 446}, "notes_on_the_results": {"notes": ["Electronic permittivity ε∞, with the ions held: 5.43 along b, and from 5.34 to 5.54 in the plane of a and c, with a mean of 5.44. Well below the gap and above the vibrations, the mean gives a refractive index of 2.332, and the birefringence is 0.043.", "Born charges in e, as means over directions: Ga1 +2.67 (principal values +2.47, +2.53 and +3.00), Ga2 +2.65 (principal values +2.35, +2.59 and +3.01), S1 −1.86 (principal values −2.45, −2.26 and −0.88), S2 −1.61 (principal values −2.45, −1.33 and −1.05), S3 −1.84 (principal values −2.37, −2.29 and −0.88).", "Static permittivity, with the ions free and the cell held: 8.18 along b, and from 7.58 to 12.0 in the plane of a and c, with a mean of 9.26. Of the 3.82 that the ions add to the mean, 1.01 comes from the vibration at 88 cm⁻¹ (kinetic energy 70% S and 30% Ga), 0.63 from that at 317 cm⁻¹ (71% S and 29% Ga) and 0.31 from that at 333 cm⁻¹ (80% S and 20% Ga). The lowest vibration that adds 0.1 or more is at 73 cm⁻¹ (59% Ga and 41% S), and adds 0.19. The polar vibrations' mean frequency, weighted by what each adds and taken over inverse squares, is 133 cm⁻¹.", "Optical vibrations at Γ, without the longitudinal shift, run from 73 to 417 cm⁻¹, and number 27. The lowest one's kinetic energy is 59% Ga and 41% S, and the highest one's 78% S and 22% Ga. With the field that a long polar wave brings, the highest frequency in any direction is 446 cm⁻¹, and that vibration's kinetic energy is 71% S and 29% Ga."]}, "run_times": {"this_calculation": ["Our DFT code, HSE06+D3 DFPT Γ-point phonons with their ground state (10 atoms, 3×3×3 k-mesh): 2.6 min on 16 vCPUs (AMD EPYC).", "Our DFT code, r²SCAN DFPT Γ-point phonons with their ground state, 2 runs (10 atoms): 11 s (3×3×3 k-mesh) and 30 s (72 k-points) on 16 vCPUs.", "Our DFT code, HSE06 single point (10 atoms, 3×3×3 k-mesh): 20 s on 16 vCPUs (Intel Xeon).", "Our DFT code, HSE06 DFPT permittivity and Born charges with their ground state (10 atoms, 3×3×3 k-mesh, 4×4×4 k-mesh for the field's response in a reduced basis, 2×2×2 k-mesh for the exact exchange in that response): 18 min on 16 vCPUs (AMD EPYC).", "Together these used 5.7 vCPU-hours."]}}